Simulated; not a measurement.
{"formula": "La3CuAl3Ge2", "space_group": "P-62m", "property": "Bader charges", "method": {"name": "r²SCAN, with Bader's analysis of the density", "program": "our DFT code", "known_error": "In our tests on over 100 crystals, our DFT code's and VASP's mean charges of an element differed by 0.01 e in the median, and by about 0.3 e at most, in perchlorates, where our DFT code's match a calculation with all the electrons."}, "notes": ["A Bader charge is not an oxidation state: in a salt it's usually smaller, and in an alloy it also counts how the atoms share the space.", "Our own script averages the atoms' charges, and gives any maximum of the density on a bond between two like atoms of a non-metal or metalloid to those atoms.", "Electrons between the atoms, as in an electride, count as an atom's unless the density has a maximum there."], "values": {"mean_charges_e": {"La": 1.34, "Cu": -1.24, "Al": 0.15, "Ge": -1.61}, "mean_basin_volumes_Å3": {"La": 22.8, "Cu": 21.0, "Al": 18.9, "Ge": 28.8}}, "structure": {"cell": {"a": 7.339, "c": 4.37}, "sites": [["La", "3f", 0.4031, 0, 0], ["Cu", "1a", 0, 0, 0], ["Al", "3g", 0.7795, 0, 0.5], ["Ge", "2d", "1/3", "2/3", 0.5]], "relaxed_in": "r²SCAN", "starting_structure": "a calculated one from the Alexandria database"}, "ground_state": {"method": "r²SCAN", "program": "our DFT code", "energy_above_hull_meV_per_atom": 66, "magnetic_order": "none"}, "run_times": {"this_property": ["Our DFT code, r²SCAN single point with Bader charges (9 atoms, 539 k-points): 34 s on 4 vCPUs (AMD EPYC)."]}}